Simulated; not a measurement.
{"formula": "BaAl2Se4", "space_group": "Cccm", "property": "surface energy and band edges", "of": {"face": "(0 1 1)", "termination": "2 Se, with BaAl2 at 1.30 Å beneath it as cut"}, "method": {"name": "r²SCAN+rVV10 on a slab, with HSE06 for the band edges that are marked so", "program": "dft", "known_error": "In our tests on ten faces, ionisation energies were on average 0.4 eV off in HSE06 and 0.8 in r²SCAN, and up to 1.1 and 1.7 too low (MgO), and seven faces' affinities 0.3 and 0.4 eV off on average, and up to 0.9 and 1.2; the surface energy is untested."}, "notes": ["The band edges are the crystal's own, and leave out the face's states in the gap.", "The cut breaks 8.0 Ba–Se (3.37 to 3.39 Å) bonds per nm², for the two new faces together.", "The slab is bare and stoichiometric. A learned potential (PET-OMat) chose its cut and starting positions, from which r²SCAN+rVV10 relaxed it, with its middle held. A reconstruction may have been missed.", "The remaining notes are on the crystal's structure and ground state.", "The gap in r²SCAN+rVV10 is typically 20 to 30% too narrow, by our tests."], "structure": {"cell": {"a": 6.192, "b": 11.353, "c": 11.385}, "sites": [["Ba", "4a", 0, 0, 0.25], ["Al", "8l", 0.0007, 0.2568, 0], ["Se", "8k", 0.25, 0.25, 0.1612], ["Se", "8l", 0.2404, 0.911, 0]], "relaxed_in": "r²SCAN+rVV10", "starting_structure": "a calculated one from the Materials Project", "slab": {"atoms": 70, "thickness_A": 20.1, "surface_cell": {"a": 6.19, "b": 16.08, "gamma": 90.0}}}, "values": {"surface_energy_J_per_m2": 0.35, "ionisation_energy_eV": 6.38, "electron_affinity_eV": 2.9, "ionisation_energy_hse06_eV": 6.69, "electron_affinity_hse06_eV": 2.66, "gap_at_face_eV": 3.32, "filled_surface_states_above_valence_top_eV": 0.17, "tensile_surface_stress_averaged_over_directions_N_per_m": 0.6, "outer_atoms_move_out_from_slab_middle_A": {"Se": 0.05}}, "ground_state": {"method": "r²SCAN+rVV10", "program": "dft", "energy_above_hull_meV_per_atom": 0, "magnetic_order": "none"}, "run_times": {"this_property": ["The learned potential PET-OMat, first guess at the structure, which DFT may not use (14 atoms): 9 s on 4 vCPUs (Intel Xeon).", "The learned potential PET-OMat, screening and relaxations of candidate slabs, 3 runs (at most 128 atoms): from 22 s (1 face) to 6.6 min (12 faces) on 16 vCPUs, summing to 7.7 min.", "r²SCAN+rVV10 relaxation in a fixed cell, 6 runs (cell with vacuum): from 24 s (28 atoms, 6 k-points, 5 steps) to 48 s (56 atoms, 6 k-points, 5 steps) on 16 vCPUs, summing to 3.5 min.", "r²SCAN+rVV10 single point, 4 runs: from 10 s (14 atoms, 48 k-points) to 2.6 min (42 atoms, 8 k-points, cell with vacuum) on 4 vCPUs, summing to 3.7 min.", "r²SCAN+rVV10 single point, 8 runs: from 9 s (28 atoms, 24 k-points) to 96 s (70 atoms, 8 k-points, cell with vacuum) on 16 vCPUs (Intel Xeon), summing to 5.0 min.", "r²SCAN+rVV10 single point with band energies, 3 runs (cell with vacuum): from 46 s (56 atoms, 8 k-points, bands at 14 k-points) to 2.1 min (70 atoms, 8 k-points, bands at 14 k-points) on 16 vCPUs, summing to 4.2 min.", "r²SCAN+rVV10 single point with band energies, 2 runs (14 atoms, bands at 1 k-point): 8 s (18 k-points) and 9 s (24 k-points) on 4 vCPUs (Intel Xeon).", "HSE06 single point with band energies (14 atoms, 18 k-points, bands at 3 k-points): 8 s on 16 vCPUs (AMD EPYC).", "HSE06 single point, 3 runs (cell with vacuum): from 25 s (28 atoms, 4 k-points) to 2.0 min (56 atoms, 2 k-points) on 16 vCPUs, summing to 3.4 min.", "Together these used 6.6 vCPU-hours.", "These runs were for 3 cuts of its faces together."]}}